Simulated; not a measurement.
{"formula": "La4BiTeS2", "space_group": "Imma", "property": "Bader charges", "method": {"name": "r²SCAN+rVV10, with Bader's analysis of the density", "program": "our DFT code", "known_error": "In our tests on over 100 crystals, our DFT code's and VASP's mean charges of an element differed by 0.01 e in the median, and by about 0.3 e at most, in perchlorates, where our DFT code's match a calculation with all the electrons."}, "notes": ["A Bader charge is not an oxidation state: in a salt it's usually smaller, and in an alloy it also counts how the atoms share the space.", "Our own script averages the atoms' charges, and gives any maximum of the density on a bond between two like atoms of a non-metal or metalloid to those atoms.", "Electrons between the atoms, as in an electride, count as an atom's unless the density has a maximum there.", "The values leave out spin–orbit coupling."], "structure": {"cell": {"a": 8.736, "b": 8.817, "c": 12.419}, "sites": [["La", "8h", 0, 0.0231, 0.7395], ["La", "8i", 0.229, 0.25, 0.5116], ["Bi", "4a", 0, 0, 0], ["Te", "4c", 0.25, 0.25, 0.25], ["S", "4b", 0, 0, 0.5], ["S", "4d", 0.25, 0.25, 0.75]], "relaxed_in": "r²SCAN+rVV10", "starting_structure": "a calculated one from the Alexandria database"}, "values": {"mean_charges_e": {"La": 1.53, "Bi": -1.57, "Te": -1.38, "S": -1.58}, "mean_basin_volumes_Å3": {"La": 24.0, "Bi": 43.5, "Te": 41.4, "S": 29.2}}, "ground_state": {"method": "r²SCAN+rVV10", "program": "our DFT code", "energy_above_hull_meV_per_atom": 45, "magnetic_order": "none"}, "run_times": {"this_property": ["Our DFT code, r²SCAN+rVV10 single point with Bader charges (16 atoms, 192 k-points): 27 s on 16 vCPUs (AMD EPYC)."]}}